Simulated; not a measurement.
{"material": "amorphous SiO₂/largely crystalline HfO₂ with an oxide layer of 50% Sm and 50% V", "family": "dipole layers between amorphous silica and largely crystalline hafnia", "design": {"dopant": "Sm", "codopant": "V", "share": 50}, "added_cations_1e14_per_cm2": {"Sm": 3.63, "V": 3.63}, "method": "Learned potentials made this structure. NEP89 quenched the two films, and PET-MAD relaxed them, and then, with every mass set to 25 u, melted the middle of the stack at 5000 K, held it at 3200 K for 4.5 ps, cooled it to 1400 K in 9 ps and then to 100 K, and relaxed it. r²SCAN in our DFT code at 500 eV (PAW, Γ point, dipole correction) then relaxed it for up to 12 steps, towards 0.12 eV/Å. Atoms tagged 0 stayed where the potentials put them, and those tagged 2 moved as one body. The undoped stacks' and crystalline oxides' values were calculated beforehand in our DFT code, with the same PAW files. A threshold shift is the vacuum step of a blank, which is the same stack with a layer of HfO₂, less this stack's. The learned potential is poor for open 4f shells, so it melted Y in place of Sm, and only the DFT relaxation tells the two apart. There Sm is trivalent, with its 4f electrons held in the core, so their levels are left out of the gap.", "check_against_measurements": "This method missed its check: for six elements, differences between mean shifts were 0.32 V off, where 0.25 was allowed and predicting no change gives 0.44. That supports a large change's direction, and not its size. The other quantities are unchecked. No measured shift was compared for Sm. No measured shift was compared for V.", "limits": "There is no silicon channel, gate metal or fixed charge, and the layer was put at the interface by hand. The potentials have no explicit long-range electrostatics. PET-MAD's energies favour large dipoles more than r²SCAN's do, so it probably exaggerates differences between layers. The slab's free faces can set its gap. The melt's height is fixed by an assumed volume for each oxide, which the added thickness mostly repeats.", "note": "This is one small glass. Its step scatters from glass to glass by 0.6 to 1.2 V, depending on the layer, so only the mean of many is a prediction. A state's shares are as our DFT code divides it among the atoms, and another division would give other shares.", "caution": "Some of these results are doubtful; see the notes after them.", "zero_of_the_shifts": "The blank only adds HfO₂ to HfO₂, which should shift nothing, yet its vacuum step lies 0.26 ± 0.05 V from that of the stack with no layer, for an unknown cause. So the zero of these shifts is unsure by about that much, and those from the blank were mostly more negative than the measured ones. This layer's mean shift is negative from the blank and positive from the stack with no layer, so the calculation doesn't show which way it moves a threshold.", "threshold_shift_of_all_cells_V": {"mean": -0.241, "standard_error": 0.066, "cells": 127, "mean_from_the_stack_with_no_layer": 0.026}, "r2SCAN": {"vacuum_step_hafnia_less_silica_eV": -1.301, "slab_gap_eV": 2.252, "highest_filled_state_shares": {"Si": 0.02, "O": 0.95, "Hf": 0.0, "V": 0.01, "Sm": 0.02}, "lowest_empty_state_shares": {"Si": 0.01, "O": 0.25, "Hf": 0.03, "V": 0.7, "Sm": 0.0}, "threshold_shift_V": -0.72, "largest_force_left_eV_per_angstrom": 0.91, "dopants": {"Sm": {"effective_coordination_number": 5.64, "oxygen_bond_angstrom": 2.322, "share_of_its_oxygens_on_Si": 0.27, "share_of_its_oxygens_on_Hf": 0.55}, "V": {"effective_coordination_number": 3.82, "oxygen_bond_angstrom": 1.721, "share_of_its_oxygens_on_Si": 0.35, "share_of_its_oxygens_on_Hf": 0.41}}, "Si_O_Si_bridges": 43, "oxygens_on_one_Si": 10, "O_O_bonds": 0}, "structure_from_the_learned_potentials": {"cell_angstrom": [10.5, 10.5, 30.0], "elements": "Si O O Si O O Si O O O O O O O O O O O Si Si O Si O O O O Si Si O O Si O O Si Si O Si O Si Si O O O O Si Si O O O O O O O Si Si O O O Si Si Si O O Si O O O Si O O O Si O Hf Hf O Hf O O O Hf O O Hf O O O O O O Hf Hf Hf O O O O Hf O Hf Hf O O Hf Hf O O Hf O Hf Hf O Hf O Hf O Hf O O O O O Hf O O Hf O O O Hf O O O O O O O O O O O Hf O Hf O O O V Sm V O O Sm V O Sm O O O O O O O O O V O Sm", "tags": "110110010111001001101111011001000100010100000111100100100011011010001010111222122112212221121211222211121221122221121111221122121121211221221112111111111111111111111111", "positions_angstrom": [[5.098, 9.66, 11.223], [3.624, 6.716, 9.935], [6.627, 9.704, 5.59], [9.414, 2.653, 12.021], [8.42, 6.334, 12.096], [6.718, 4.893, 7.784], [4.509, 2.993, 8.497], [5.873, 2.952, 9.361], [7.6, 8.615, 7.882], [10.322, 1.236, 12.327], [5.677, 5.911, 11.556], [6.476, 9.655, 10.268], [5.556, 5.339, 5.447], [1.045, 4.351, 6.108], [3.952, 9.922, 10.105], [8.348, 3.036, 8.447], [1.243, 9.675, 5.721], [7.602, 4.72, 10.304], [1.658, 5.442, 12.516], [0.204, 8.68, 6.498], [4.689, 8.222, 11.84], [6.21, 0.32, 15.419], [2.281, 0.319, 12.834], [0.366, 6.473, 12.722], [4.457, 6.346, 7.567], [7.941, 2.103, 11.878], [4.26, 6.737, 11.428], [7.862, 9.688, 6.667], [9.864, 2.401, 6.411], [1.53, 4.529, 11.137], [4.021, 10.445, 8.607], [7.293, 3.114, 5.999], [2.915, 6.08, 5.474], [0.997, 3.252, 10.144], [3.371, 5.82, 8.629], [4.822, 3.277, 6.918], [7.117, 3.914, 9.028], [8.929, 9.609, 9.853], [1.555, 5.878, 6.363], [7.199, 6.081, 11.024], [3.652, 4.265, 9.047], [3.831, 10.454, 5.486], [1.917, 5.953, 7.945], [3.85, 1.557, 8.696], [6.113, 4.17, 6.445], [1.214, 0.731, 11.635], [7.364, 7.296, 9.998], [7.843, 1.92, 18.988], [5.542, 0.135, 12.35], [1.891, 1.73, 6.339], [5.171, 9.845, 7.625], [1.813, 1.964, 10.743], [8.015, 0.734, 7.156], [0.844, 2.901, 6.844], [9.757, 7.407, 11.926], [9.223, 9.119, 5.989], [2.683, 10.059, 7.771], [0.941, 3.118, 8.458], [10.467, 9.046, 9.7], [7.568, 8.79, 9.469], [2.395, 0.167, 6.285], [3.084, 6.21, 12.382], [9.25, 8.757, 12.55], [8.362, 2.306, 6.977], [0.931, 10.007, 10.574], [4.749, 7.971, 5.568], [0.517, 7.113, 6.106], [4.431, 6.442, 5.952], [10.378, 7.565, 10.407], [0.293, 8.938, 8.105], [9.963, 3.132, 10.557], [5.069, 9.499, 6.026], [7.825, 9.217, 18.812], [6.318, 2.032, 20.415], [3.758, 0.246, 19.223], [3.634, 9.07, 22.734], [4.752, 7.321, 23.022], [6.117, 0.318, 24.495], [10.164, 3.744, 20.891], [3.633, 5.575, 22.734], [4.749, 0.32, 23.02], [2.096, 1.581, 15.33], [7.424, 7.073, 20.114], [7.415, 9.064, 24.123], [3.634, 2.072, 22.732], [2.133, 7.041, 19.892], [8.885, 5.567, 22.734], [6.161, 2.064, 22.536], [8.559, 0.314, 24.545], [7.388, 4.006, 20.374], [8.884, 3.733, 19.139], [2.167, 9.068, 24.127], [0.814, 5.59, 20.44], [3.31, 3.822, 24.546], [1.846, 4.922, 14.098], [4.933, 3.734, 20.862], [8.559, 3.813, 24.544], [4.749, 3.823, 23.02], [8.564, 7.316, 24.551], [7.412, 2.063, 24.121], [0.938, 8.864, 16.961], [5.003, 7.36, 20.923], [6.355, 9.357, 16.136], [2.164, 2.07, 24.122], [1.23, 8.862, 20.388], [0.868, 3.821, 24.496], [8.886, 9.064, 22.733], [8.859, 7.45, 18.507], [1.99, 6.828, 16.608], [10.003, 7.316, 23.026], [9.999, 3.815, 23.021], [0.915, 9.059, 22.543], [7.414, 5.565, 24.123], [10.26, 0.398, 20.858], [6.39, 8.944, 20.364], [3.316, 7.323, 24.553], [1.161, 2.049, 20.4], [9.493, 2.541, 16.271], [7.301, 6.93, 17.382], [7.494, 0.235, 20.759], [6.163, 9.062, 22.539], [6.122, 7.316, 24.496], [0.854, 2.03, 16.943], [9.822, 7.822, 16.782], [6.118, 3.819, 24.494], [2.164, 5.571, 24.126], [2.343, 1.753, 18.51], [0.911, 2.064, 22.538], [4.974, 1.878, 18.89], [8.936, 0.279, 19.339], [6.162, 5.566, 22.538], [2.416, 9.221, 18.435], [0.912, 5.564, 22.54], [2.278, 0.234, 20.613], [9.691, 3.796, 13.107], [3.31, 0.322, 24.545], [8.884, 2.063, 22.73], [9.868, 5.58, 18.955], [0.873, 7.315, 24.501], [0.868, 0.32, 24.496], [4.975, 0.312, 20.895], [6.02, 5.614, 20.426], [4.565, 0.408, 14.999], [10.0, 0.315, 23.021], [10.34, 2.191, 18.837], [10.358, 5.35, 15.801], [7.693, 4.066, 17.482], [6.424, 7.579, 16.046], [7.793, 0.065, 12.364], [7.769, 2.875, 16.252], [2.075, 3.928, 20.152], [2.166, 9.464, 15.303], [8.78, 5.35, 14.194], [1.495, 5.329, 15.819], [4.832, 7.109, 16.29], [3.716, 3.654, 18.777], [6.526, 1.593, 16.449], [1.967, 4.015, 16.885], [7.44, 3.737, 14.892], [4.81, 5.52, 18.814], [10.371, 9.018, 18.946], [5.011, 9.156, 18.884], [0.238, 0.196, 16.942], [7.107, 6.886, 14.683], [10.317, 7.36, 20.952], [2.855, 0.298, 14.544], [7.371, 0.448, 14.366], [3.815, 7.386, 18.238]]}, "structure_after_r2SCAN": {"cell_angstrom": [10.5, 10.5, 30.0], "elements": "Si O O Si O O Si O O O O O O O O O O O Si Si O Si O O O O Si Si O O Si O O Si Si O Si O Si Si O O O O Si Si O O O O O O O Si Si O O O Si Si Si O O Si O O O Si O O O Si O Hf Hf O Hf O O O Hf O O Hf O O O O O O Hf Hf Hf O O O O Hf O Hf Hf O O Hf Hf O O Hf O Hf Hf O Hf O Hf O Hf O O O O O Hf O O Hf O O O Hf O O O O O O O O O O O Hf O Hf O O O V Sm V O O Sm V O Sm O O O O O O O O O V O Sm", "tags": "110110010111001001101111011001000100010100000111100100100011011010001010111222122112212221121211222211121221122221121111221122121121211221221112111111111111111111111111", "positions_angstrom": [[5.063, 9.472, 11.298], [3.6, 6.705, 9.949], [6.627, 9.704, 5.59], [9.362, 2.502, 11.972], [8.53, 6.327, 12.07], [6.718, 4.893, 7.784], [4.509, 2.993, 8.497], [5.872, 2.95, 9.353], [7.6, 8.615, 7.882], [10.412, 1.182, 12.4], [5.792, 6.063, 11.414], [6.452, 9.14, 10.449], [5.556, 5.339, 5.447], [1.045, 4.351, 6.108], [4.055, 9.929, 10.111], [8.348, 3.036, 8.447], [1.243, 9.675, 5.721], [7.622, 4.57, 10.387], [1.739, 5.155, 12.357], [0.204, 8.68, 6.498], [4.37, 8.155, 11.954], [5.769, -0.138, 15.246], [2.264, -0.138, 12.497], [0.582, 6.279, 12.679], [4.457, 6.346, 7.567], [7.971, 1.755, 11.812], [4.256, 6.639, 11.435], [7.862, 9.688, 6.667], [9.864, 2.401, 6.411], [1.496, 4.484, 10.889], [4.021, 10.445, 8.607], [7.293, 3.114, 5.999], [2.915, 6.08, 5.474], [0.98, 3.142, 10.091], [3.371, 5.82, 8.629], [4.822, 3.277, 6.918], [7.117, 3.914, 9.028], [8.883, 9.442, 9.947], [1.555, 5.878, 6.363], [7.348, 6.022, 10.968], [3.652, 4.265, 9.047], [3.831, 10.454, 5.486], [1.917, 5.953, 7.945], [3.85, 1.557, 8.696], [6.113, 4.17, 6.445], [1.194, 0.656, 11.531], [7.676, 7.02, 9.768], [7.481, 0.487, 18.25], [5.631, -0.132, 12.451], [1.891, 1.73, 6.339], [5.171, 9.845, 7.625], [1.855, 1.914, 10.741], [8.015, 0.734, 7.156], [0.844, 2.901, 6.844], [9.967, 7.262, 11.984], [9.223, 9.119, 5.989], [2.683, 10.059, 7.771], [0.941, 3.118, 8.458], [10.44, 8.965, 9.684], [7.586, 8.58, 9.466], [2.395, 0.167, 6.285], [3.229, 5.812, 12.354], [9.587, 8.599, 12.73], [8.362, 2.306, 6.977], [0.84, 10.072, 10.389], [4.749, 7.971, 5.568], [0.517, 7.113, 6.106], [4.431, 6.442, 5.952], [10.51, 7.522, 10.445], [0.293, 8.938, 8.105], [9.962, 2.904, 10.517], [5.069, 9.499, 6.026], [7.509, 7.76, 18.182], [6.011, 0.592, 19.745], [3.403, -1.201, 18.622], [3.29, 7.591, 22.051], [4.407, 5.843, 22.34], [5.772, -1.16, 23.812], [9.852, 2.335, 20.212], [3.288, 4.096, 22.051], [4.405, -1.158, 22.337], [1.726, 0.56, 14.961], [7.104, 5.565, 19.265], [7.07, 7.585, 23.44], [3.29, 0.594, 22.049], [1.789, 5.675, 19.307], [8.54, 4.089, 22.052], [5.816, 0.586, 21.854], [8.214, -1.164, 23.862], [7.119, 2.489, 19.773], [8.593, 2.282, 18.434], [1.822, 7.59, 23.444], [0.502, 4.16, 19.756], [2.966, 2.344, 23.864], [1.777, 4.148, 13.661], [4.628, 2.269, 20.156], [8.214, 2.334, 23.861], [4.404, 2.344, 22.337], [8.219, 5.838, 23.868], [7.067, 0.585, 23.438], [0.615, 7.654, 16.254], [4.723, 5.874, 20.221], [6.103, 8.89, 15.902], [1.819, 0.592, 23.439], [0.815, 7.482, 19.728], [0.523, 2.342, 23.813], [8.541, 7.585, 22.051], [8.544, 6.029, 17.79], [1.691, 5.675, 16.113], [9.658, 5.837, 22.343], [9.654, 2.337, 22.338], [0.57, 7.58, 21.86], [7.07, 4.086, 23.44], [9.942, -1.196, 20.18], [6.061, 7.495, 19.709], [2.971, 5.844, 23.87], [0.906, 0.654, 19.787], [9.033, 1.725, 16.3], [7.12, 5.842, 16.358], [7.179, -1.189, 20.087], [5.818, 7.584, 21.856], [5.778, 5.838, 23.814], [0.38, 0.792, 16.482], [9.532, 6.517, 15.896], [5.773, 2.34, 23.812], [1.819, 4.092, 23.443], [1.963, 0.314, 17.883], [0.566, 0.586, 21.856], [4.652, 0.326, 18.271], [8.597, -1.142, 18.673], [5.817, 4.087, 21.855], [2.022, 7.9, 17.801], [0.567, 4.086, 21.858], [1.96, -1.184, 20.036], [9.417, 3.746, 12.95], [2.965, -1.157, 23.862], [8.539, 0.585, 22.048], [9.577, 4.162, 18.252], [0.528, 5.837, 23.819], [0.524, -1.158, 23.813], [4.665, -1.198, 20.257], [5.749, 4.097, 19.718], [4.222, -0.45, 14.675], [9.655, -1.164, 22.338], [9.988, 0.65, 18.371], [10.169, 4.072, 15.408], [7.115, 3.082, 17.175], [6.091, 7.103, 15.552], [7.906, -0.246, 12.529], [7.251, 2.092, 15.78], [1.775, 2.505, 19.43], [1.876, 8.434, 14.714], [8.418, 5.192, 14.302], [1.273, 4.145, 15.373], [4.549, 6.496, 15.647], [3.495, 2.182, 17.899], [5.55, 1.295, 16.07], [1.743, 2.792, 16.372], [7.192, 3.21, 14.603], [4.58, 4.101, 18.1], [10.017, 7.55, 18.161], [4.706, 7.754, 18.247], [-0.225, -1.025, 16.253], [6.684, 6.922, 14.005], [9.937, 5.926, 20.253], [2.576, -0.62, 14.161], [7.198, 0.406, 14.614], [3.481, 5.98, 17.671]]}, "notes_on_the_results": {"known_limit": "Where our DFT code holds a lanthanide's 4f shell in the core, it uses pslibrary's PAW files with an added f projector. That projector was set by agreement with VASP, so a repeat in VASP isn't wholly independent. "}, "run_times": ["melt and quench of 2 cells with the learned potential PET-MAD, 64 runs (168 atoms): 2,203 to 5,305 s each on 4 vCPUs (AMD EPYC, Intel Xeon).", "r²SCAN relaxation in our DFT code, 128 runs (168 atoms): 153 to 782 s each on 16 vCPUs (AMD EPYC, Intel Xeon).", "HSE06 single point in our DFT code, 4 runs (168 atoms): 536 to 917 s each on 16 vCPUs (AMD EPYC)."]}